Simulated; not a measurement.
{"formula": "ScGeSbO6", "space_group": "P4_2nm", "property": "phonon spectrum", "method": {"name": "harmonic phonons by finite displacements in r²SCAN", "program": "The DFT code for the forces and phonopy 4.13 for the interpolation, with our own scripts for the force constants and sums", "known_error": "In our tests of r²SCAN on insulators without moments, the highest optical frequency at Γ, without any longitudinal shift, was typically 1.3% from the measured one (91 crystals) and the entropy at 298 K 1.2% (62), with nine in ten within about 6 and 4%, but one soft polar mode was 30% too low."}, "notes": ["The force constants are from frozen waves at 6 distinct wavevectors, on a superlattice that is at least 9 Å across.", "The LO–TO splitting is from Born charges and ε∞ found by perturbation theory with r²SCAN.", "On a superlattice under 10 Å across the displacements may be off by 5% or more, since it has few of the long waves on which they rest.", "The sums over the modes are given whether or not the crystal survives to each temperature, and leave out anharmonicity and thermal expansion.", "An instability between the calculated wavevectors could be missed, as could a weak one to a uniform strain.", "The Debye temperature is that of a Debye spectrum with the same mean frequency, and can lie far from the usual one, which rests on the sound waves.", "The dispersion's lines are in the reciprocal axes of the conventional cell, and run from Γ up to the wave that doubles the primitive cell. A point with * is interpolated, which is least sure for the lowest branches, and can make a real mode imaginary. At ζ = 0 the longitudinal modes have their shift for that direction. On a superlattice under 10 Å across, a low mode with * can be off by half or more, as one was in our test of HfVGe.", "The values leave out spin–orbit coupling.", "The remaining notes are on the crystal's structure and ground state.", "The gap in r²SCAN is typically 20 to 30% too narrow, by our tests."], "structure": {"cell": {"a": 4.631, "c": 9.16}, "sites": [["Sc", "2a", 0, 0, 0], ["Ge", "2a", 0, 0, 0.332], ["Sb", "2a", 0, 0, 0.6668], ["O", "4c", 0.184, 0.184, 0.4934], ["O", "4c", 0.1955, 0.1955, 0.1784], ["O", "4c", 0.2069, 0.2069, 0.8257]], "relaxed_in": "r²SCAN", "starting_structure": "a calculated one from the Alexandria database"}, "values": {"has_imaginary_modes": false, "highest_frequency_cm-1": 804, "optical_frequencies_at_gamma_cm-1": [124, 124, 130, 149, 149, 181, 206, 243, 243, 254, 262, 262, 276, 279, 279, 300, 300, 310, 310, 327, 330, 335, 356, 356, 360, 411, 429, 442, 456, 456, 502, 502, 531, 531, 538, 564, 571, 571, 572, 582, 594, 594, 602, 602, 621, 663, 696, 738, 738, 783, 799], "frequencies_at_zone_boundary_cm-1": {"Z": [72, 72, 82, 82, 156, 156, 160, 160, 165, 165, 229, 229, 256, 256, 258, 258, 283, 283, 297, 297, 301, 301, 330, 330, 342, 342, 376, 376, 421, 421, 454, 454, 507, 507, 529, 529, 553, 553, 570, 570, 577, 577, 597, 597, 599, 599, 634, 634, 718, 718, 739, 739, 792, 792], "M": [106, 106, 110, 110, 144, 144, 157, 157, 216, 216, 229, 229, 246, 246, 276, 276, 297, 297, 317, 317, 318, 318, 333, 333, 345, 345, 358, 358, 412, 412, 462, 462, 479, 479, 517, 517, 526, 526, 535, 535, 552, 552, 583, 583, 588, 588, 608, 608, 721, 721, 751, 751, 798, 798], "A": [106, 106, 115, 115, 143, 143, 192, 202, 223, 223, 242, 243, 243, 246, 247, 253, 282, 282, 289, 289, 295, 300, 315, 319, 378, 378, 390, 390, 400, 400, 466, 466, 472, 497, 516, 519, 519, 523, 530, 544, 550, 550, 577, 577, 596, 596, 603, 603, 713, 722, 751, 757, 797, 798], "X": [133, 133, 162, 162, 164, 164, 178, 178, 191, 191, 214, 214, 247, 247, 252, 252, 267, 267, 300, 300, 306, 306, 350, 350, 354, 354, 383, 383, 401, 401, 441, 441, 480, 480, 508, 508, 512, 512, 534, 534, 550, 550, 606, 606, 642, 642, 663, 663, 710, 710, 746, 746, 801, 801], "R": [146, 146, 154, 154, 167, 167, 182, 182, 208, 208, 212, 212, 243, 243, 256, 256, 280, 280, 287, 287, 298, 298, 307, 307, 374, 374, 378, 378, 406, 406, 450, 450, 483, 483, 500, 500, 511, 511, 542, 542, 552, 552, 613, 613, 639, 639, 659, 659, 707, 707, 758, 758, 792, 792]}, "dispersion_cm-1": {"(ζ, 0, 0)": {"ζ = 0": [0, 0, 0, 124, 125, 130, 149, 150, 181, 206, 243, 248, 254, 262, 262, 276, 279, 297, 300, 307, 310, 327, 330, 335, 344, 356, 360, 408, 411, 429, 442, 456, 458, 503, 503, 531, 538, 542, 564, 571, 572, 572, 582, 594, 594, 602, 621, 663, 696, 738, 738, 783, 785, 799], "ζ = 1/4*": [76, 101, 122, 134, 140, 151, 154, 172, 174, 209, 230, 233, 234, 250, 257, 278, 279, 288, 299, 304, 315, 318, 332, 338, 353, 355, 376, 397, 403, 418, 436, 451, 474, 492, 498, 513, 531, 533, 542, 545, 550, 559, 601, 604, 615, 628, 636, 684, 697, 729, 732, 767, 797, 799], "ζ = 1/2": [133, 133, 162, 162, 164, 164, 178, 178, 191, 191, 214, 214, 247, 247, 252, 252, 267, 267, 300, 300, 306, 306, 350, 350, 354, 354, 383, 383, 401, 401, 441, 441, 480, 480, 508, 508, 512, 512, 534, 534, 550, 550, 606, 606, 642, 642, 663, 663, 710, 710, 746, 746, 801, 801]}, "(ζ, ζ, 0)": {"ζ = 0": [0, 0, 0, 124, 125, 130, 149, 150, 181, 206, 243, 248, 254, 262, 262, 276, 279, 297, 300, 307, 310, 327, 330, 335, 344, 356, 360, 408, 411, 429, 442, 456, 458, 503, 503, 531, 538, 542, 564, 571, 572, 572, 582, 594, 594, 602, 621, 663, 696, 738, 738, 783, 785, 799], "ζ = 1/4*": [76, 101, 119, 150, 158, 159, 172, 178, 196, 199, 215, 226, 238, 250, 254, 275, 284, 292, 294, 306, 310, 314, 333, 348, 350, 354, 382, 383, 396, 416, 438, 459, 472, 481, 502, 514, 520, 531, 534, 544, 566, 579, 582, 590, 604, 615, 635, 668, 703, 727, 739, 758, 799, 804], "ζ = 1/2": [106, 106, 110, 110, 144, 144, 157, 157, 216, 216, 229, 229, 246, 246, 276, 276, 297, 297, 317, 317, 318, 318, 333, 333, 345, 345, 358, 358, 412, 412, 462, 462, 479, 479, 517, 517, 526, 526, 535, 535, 552, 552, 583, 583, 588, 588, 608, 608, 721, 721, 751, 751, 798, 798]}, "(0, 0, ζ)": {"ζ = 0": [0, 0, 0, 124, 124, 130, 149, 149, 181, 206, 243, 243, 254, 262, 262, 276, 279, 279, 300, 300, 310, 310, 327, 330, 337, 356, 356, 361, 411, 429, 456, 456, 502, 502, 531, 531, 538, 563, 571, 571, 572, 582, 594, 594, 602, 602, 621, 663, 696, 730, 738, 738, 785, 799], "ζ = 1/4*": [40, 40, 81, 108, 108, 139, 159, 159, 188, 191, 236, 236, 245, 260, 260, 271, 282, 282, 301, 301, 303, 318, 318, 318, 351, 351, 354, 376, 415, 427, 455, 455, 505, 505, 530, 530, 543, 561, 571, 571, 573, 581, 595, 595, 601, 601, 623, 652, 705, 727, 738, 739, 787, 797], "ζ = 1/2": [72, 72, 82, 82, 156, 156, 160, 160, 165, 165, 229, 229, 256, 256, 258, 258, 283, 283, 297, 297, 301, 301, 330, 330, 342, 342, 376, 376, 421, 421, 454, 454, 507, 507, 529, 529, 553, 553, 570, 570, 577, 577, 597, 597, 599, 599, 634, 634, 718, 718, 739, 739, 792, 792]}}, "density_of_states": {"bin_width_cm-1": 50, "percent_of_modes": [0, 1, 6, 9, 8, 11, 9, 7, 4, 6, 11, 6, 8, 1, 5, 5, 1]}, "mean_frequency_cm-1": 409, "mean_frequency_by_element_cm-1": {"Sc": 298, "Ge": 267, "Sb": 240, "O": 480}, "debye_temperature_of_the_mean_frequency_K": 785, "widest_gap_cm-1": 12, "branch_groups": [{"branches": 30, "range_cm-1": [0, 429], "kinetic_energy_percent": {"O": 45, "Ge": 19, "Sb": 18, "Sc": 18}}, {"branches": 18, "range_cm-1": [436, 684], "kinetic_energy_percent": {"O": 93}}, {"branches": 6, "range_cm-1": [696, 804], "kinetic_energy_percent": {"O": 95}}], "zero_point_energy_meV_per_atom": 76.1, "vibrational_free_energy_meV_per_atom": {"50 K": 76, "100 K": 75, "200 K": 69, "298 K": 57, "600 K": -16, "1000 K": -167}, "vibrational_entropy_J_per_K_mol_atoms": {"50 K": 0.5, "100 K": 2.7, "200 K": 9.2, "298 K": 15.5, "600 K": 30.0, "1000 K": 42.0}, "isochoric_heat_capacity_J_per_K_mol_atoms": {"50 K": 1.4, "100 K": 5.7, "200 K": 13.4, "298 K": 17.9, "600 K": 22.7, "1000 K": 24.1}, "isochoric_specific_heat_at_298_K_J_per_g_K": 0.48, "mean_on_site_force_constant_N_per_m": {"Sc": 281, "Ge": 369, "Sb": 560, "O": 248}, "rms_displacement_along_one_axis_at_298_K_Å": {"Sc": 0.062, "Ge": 0.054, "Sb": 0.05, "O": 0.07}, "rms_displacement_along_one_axis_at_0_K_Å": {"Sc": 0.04, "Ge": 0.033, "Sb": 0.028, "O": 0.052}, "rms_displacement_by_axis_at_298_K_Å": {"Sc": {"c": 0.053, "perpendicular to c": 0.066}, "Ge": {"c": 0.048, "perpendicular to c": 0.056}, "Sb": {"c": 0.045, "perpendicular to c": 0.052}, "O": {"c": 0.062, "perpendicular to c": 0.074}}}, "ground_state": {"method": "r²SCAN", "program": "dft", "energy_above_hull_meV_per_atom": 48, "magnetic_order": "none"}, "notes_on_the_results": {"notes": ["The optical frequencies at Γ are without the shift of the longitudinal modes, which takes none above the highest.", "The zone's boundary is listed only where a wave doubles the cell. The softest mode there has 38% of its kinetic energy on Sb, 23% on O, 22% on Ge and 17% on Sc, and moves the atoms mostly perpendicular to c.", "The remaining notes are on the crystal's structure and ground state.", "The crystal lies 48 meV per atom above another structure of this formula, one from our own calculations in space group P321."]}, "run_times": {"this_property": ["r²SCAN single point, 19 runs (18 atoms, 64 k-points): 14 to 30 s each on 4 vCPUs (AMD EPYC), summing to 7.6 min.", "r²SCAN single point, 55 runs (36 atoms, 32 k-points): 9 to 22 s each on 16 vCPUs (AMD EPYC), summing to 14 min.", "r²SCAN DFPT permittivity and Born charges with their ground state (18 atoms, 64 k-points, further k-points of its own for the field's response): 14 s on 16 vCPUs (AMD EPYC).", "phonopy, phonon spectrum and thermal properties from given force constants (18 atoms): 4 s on 4 vCPUs (Intel Xeon).", "phonopy, phonon density of states from given force constants (18 atoms): 2 s on 4 vCPUs (Intel Xeon).", "phonopy, phonon dispersion from given force constants (18 atoms): 2 s on 4 vCPUs (Intel Xeon).", "Together these used 4.2 vCPU-hours."]}}